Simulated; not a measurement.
{"formula": "C8H4BrNO3", "space_group": "Pna2_1", "property": "effective masses", "method": {"name": "r²SCAN+rVV10 without spin–orbit coupling or phonons, as the bare bands' conductivity masses, averaged over each edge's carriers at 300 K", "program": "The DFT code and BoltzTraP2 26.3.1"}, "notes": ["A carrier's mass is the harmonic mean over directions.", "The distance to the next band is the least at one k-point, among the states within 0.1 eV of the edge.", "Values are capped at 50 mₑ. A heavier mass is only rough, and the interpolation's noise can make it far too light.", "Coordinates of k are in the reciprocal axes of the conventional cell.", "The remaining notes are on the crystal's structure and ground state.", "In a crystal of molecules, the gap in r²SCAN+rVV10 was typically 35 to 45% narrower than by G₀W₀ in our tests."], "caution": "Some of these results are doubtful; see the notes after them.", "structure": {"cell": {"a": 24.626, "b": 5.996, "c": 5.08}, "sites": [["C", "4a", 0.0281, 0.2029, 0], ["C", "4a", 0.092, 0.8977, 0.0698], ["C", "4a", 0.0931, 0.2318, 0.3507], ["C", "4a", 0.1151, 0.0242, 0.2859], ["C", "4a", 0.115, 0.357, 0.5562], ["C", "4a", 0.1586, 0.2725, 0.6971], ["C", "4a", 0.159, 0.9392, 0.4274], ["C", "4a", 0.1802, 0.064, 0.6311], ["H", "4a", 0.0325, 0.4599, 0.259], ["H", "4a", 0.0979, 0.5175, 0.6083], ["H", "4a", 0.1757, 0.7785, 0.374], ["H", "4a", 0.1757, 0.369, 0.8576], ["O", "4a", 0.0093, 0.7264, 0.3668], ["O", "4a", 0.0502, 0.0027, 0.932], ["O", "4a", 0.1058, 0.7163, 0.9948], ["N", "4a", 0.0493, 0.3092, 0.209], ["Br", "4a", 0.2394, 0.9464, 0.8246]], "relaxed_in": "r²SCAN+rVV10", "starting_structure": "a measured one from the Crystallography Open Database"}, "values": {"electron_mass_mₑ": 2.8, "electron_masses_by_direction_mₑ": {"along c": 0.97, "along b": 22, "along a": "over 50"}, "electron_density_of_states_mass_mₑ": 5.9, "effective_density_of_conduction_states_at_300_K_per_cm3": 3.6e+20, "conduction_bottom_at": "zone-boundary point k = (0.5, 0.5, 0.5)", "distance_to_the_next_conduction_band_eV": 0.0, "hole_mass_mₑ": 10, "hole_masses_by_direction_mₑ": {"along c": 3.6, "along a": "over 50", "along b": "over 50"}, "hole_density_of_states_mass_mₑ": 15, "effective_density_of_valence_states_at_300_K_per_cm3": 1.4e+21, "valence_top_at": "zone-boundary point k = (0.5, 0.5, 0.5)", "distance_to_the_next_valence_band_eV": 0.0}, "ground_state": {"method": "r²SCAN+rVV10", "program": "dft", "energy_above_hull_meV_per_atom": 232, "magnetic_order": "none"}, "notes_on_the_results": {"notes": ["Electrons, whose edge lies at the zone-boundary point k = (0.5, 0.5, 0.5): 0.97 mₑ along c, 21.6 along b and over 2000 along a, with a harmonic mean of 2.78. Their density-of-states mass, with all bands and valleys, is 5.89 mₑ. Two bands meet at the edge, to within 5 meV.", "Holes, whose edge lies at the zone-boundary point k = (0.5, 0.5, 0.5): 3.57 mₑ along c, 88 along a and 160 along b, with a harmonic mean of 10.1. Their density-of-states mass, with all bands and valleys, is 14.9 mₑ. Two bands meet at the edge, to within 5 meV."], "on_the_method": {"known_error": "We have no test on crystals of molecules or on bands as narrow as its holes', whose masses depend strongly on the functional, and whose real carriers often hop as small polarons."}}, "run_times": {"this_property": ["r²SCAN+rVV10 single point with band energies, 6 runs (68 atoms, 18 k-points): from 7 s (bands at 2 k-points) to 6.3 min (bands at 320 k-points) on 16 vCPUs, summing to 16 min.", "BoltzTraP2, band interpolation and Boltzmann transport (68 atoms, 8 bands, 296 irreducible k-points): 3 s on 4 vCPUs (Intel Xeon).", "Together these used 4.2 vCPU-hours."]}}